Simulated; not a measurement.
{"series": "Responses to fields and strains: Fluorite oxides with 2 Sc on cation sites, 1 anion vacancy and 2 uncompensated anion vacancies, in a cell of 32 formula units, stress-free", "what_changes": "the host", "about": "These values are gathered from the members' own records, and the series may have further members that aren't given here. A pair of members is compared in the methods that have both. The methods disagree on it if two put it in opposite orders, each by more than any stated margin, and it's otherwise too close to tell if one is within that margin. Signs are counted likewise. A percentage is null where the mean size is within the margin. Agreement between methods doesn't show that they're right.", "quantities": [{"quantity": "the polar phase's mean static permittivity", "methods_and_checks": ["DFT, for one domain at 0 K, from structures that the learned potential PET-MAD proposed. Each functional has its own relaxations. Against measurements, the static permittivity of stress-free cells in r²SCAN+rVV10 had errors of −31 to +145% (8 values) in HfO2 and its alloys and −11 to +27% (6 values) in ZrO2 and its alloys."], "members": [{"member": "Hf0.5Zr0.5O2", "r²SCAN+rVV10": 23.1, "r²SCAN": 23.7, "PBEsol": 24.4, "LDA": 23.2, "HSE06": 22.7}, {"member": "HfO2", "r²SCAN+rVV10": 21.1, "r²SCAN": 21.7, "PBEsol": 22.6, "LDA": 21.5, "HSE06": 20.9}, {"member": "ZrO2", "r²SCAN+rVV10": 25.6, "r²SCAN": 26.3, "PBEsol": 26.9, "LDA": 25.4, "HSE06": 25.2}], "agreement": {"margin": 0.3, "all methods": {"on_each_member's_sign": {"agree": 3, "disagree": 0}, "on_each_pair's_order": {"agree": 3, "disagree": 0}}, "r²SCAN against r²SCAN+rVV10": {"on_each_member's_sign": {"agree": 3, "disagree": 0}, "on_each_pair's_order": {"agree": 3, "disagree": 0}, "mean_difference": 0.633, "mean_absolute_difference_as_percent_of_the_mean_size": 2.7, "mean_absolute_difference_in_changes_between_members_as_percent_of_their_mean_size": 2.2}, "PBEsol against r²SCAN+rVV10": {"on_each_member's_sign": {"agree": 3, "disagree": 0}, "on_each_pair's_order": {"agree": 3, "disagree": 0}, "mean_difference": 1.37, "mean_absolute_difference_as_percent_of_the_mean_size": 5.9, "mean_absolute_difference_in_changes_between_members_as_percent_of_their_mean_size": 4.4}, "LDA against r²SCAN+rVV10": {"on_each_member's_sign": {"agree": 3, "disagree": 0}, "on_each_pair's_order": {"agree": 3, "disagree": 0}, "mean_difference": 0.1, "mean_absolute_difference_as_percent_of_the_mean_size": 1.0, "mean_absolute_difference_in_changes_between_members_as_percent_of_their_mean_size": 13.3}, "HSE06 against r²SCAN+rVV10": {"on_each_member's_sign": {"agree": 3, "disagree": 0}, "on_each_pair's_order": {"agree": 3, "disagree": 0}, "mean_difference": -0.333, "mean_absolute_difference_as_percent_of_the_mean_size": 1.4, "mean_absolute_difference_in_changes_between_members_as_percent_of_their_mean_size": 4.4}}}, {"quantity": "the polar phase's e33, in C/m²", "methods_and_checks": ["DFT, for one domain at 0 K, from structures that the learned potential PET-MAD proposed. Each functional has its own relaxations. Signs are for an axis along the polarisation, as counted from the fluorite structure. This quantity wasn't checked against measurements in HfO2 or ZrO2."], "members": [{"member": "Hf0.5Zr0.5O2", "r²SCAN+rVV10": -1.66, "r²SCAN": -1.48, "PBEsol": -1.59, "LDA": -1.81, "HSE06": -1.41}, {"member": "HfO2", "r²SCAN+rVV10": -1.51, "r²SCAN": -1.37, "PBEsol": -1.46, "LDA": -1.62, "HSE06": -1.36}, {"member": "ZrO2", "r²SCAN+rVV10": -1.9, "r²SCAN": -1.67, "PBEsol": -1.83, "LDA": -2.14, "HSE06": -1.51}], "agreement": {"margin": 0.015, "all methods": {"on_each_member's_sign": {"agree": 3, "disagree": 0}, "on_each_pair's_order": {"agree": 3, "disagree": 0}}, "r²SCAN against r²SCAN+rVV10": {"on_each_member's_sign": {"agree": 3, "disagree": 0}, "on_each_pair's_order": {"agree": 3, "disagree": 0}, "mean_difference": 0.183, "mean_absolute_difference_as_percent_of_the_mean_size": 10.8, "mean_absolute_difference_in_changes_between_members_as_percent_of_their_mean_size": 23.1}, "PBEsol against r²SCAN+rVV10": {"on_each_member's_sign": {"agree": 3, "disagree": 0}, "on_each_pair's_order": {"agree": 3, "disagree": 0}, "mean_difference": 0.0633, "mean_absolute_difference_as_percent_of_the_mean_size": 3.7, "mean_absolute_difference_in_changes_between_members_as_percent_of_their_mean_size": 5.1}, "LDA against r²SCAN+rVV10": {"on_each_member's_sign": {"agree": 3, "disagree": 0}, "on_each_pair's_order": {"agree": 3, "disagree": 0}, "mean_difference": -0.167, "mean_absolute_difference_as_percent_of_the_mean_size": 9.9, "mean_absolute_difference_in_changes_between_members_as_percent_of_their_mean_size": 33.3}, "HSE06 against r²SCAN+rVV10": {"on_each_member's_sign": {"agree": 3, "disagree": 0}, "on_each_pair's_order": {"agree": 3, "disagree": 0}, "mean_difference": 0.263, "mean_absolute_difference_as_percent_of_the_mean_size": 15.6, "mean_absolute_difference_in_changes_between_members_as_percent_of_their_mean_size": 61.5}}}, {"quantity": "the polar phase's d33 with its plane clamped, in pm/V", "methods_and_checks": ["DFT, for one domain at 0 K, from structures that the learned potential PET-MAD proposed. Each functional has its own relaxations. Signs are for an axis along the polarisation, as counted from the fluorite structure. This quantity wasn't checked against measurements in HfO2 or ZrO2."], "members": [{"member": "Hf0.5Zr0.5O2", "r²SCAN+rVV10": -4.53, "r²SCAN": -4.01, "PBEsol": -4.55, "LDA": -5.05, "HSE06": -3.68}, {"member": "HfO2", "r²SCAN+rVV10": -3.95, "r²SCAN": -3.58, "PBEsol": -4.02, "LDA": -4.32, "HSE06": -3.47}, {"member": "ZrO2", "r²SCAN+rVV10": -5.39, "r²SCAN": -4.64, "PBEsol": -5.38, "LDA": -6.18, "HSE06": -4.0}], "agreement": {"margin": 0.05, "all methods": {"on_each_member's_sign": {"agree": 3, "disagree": 0}, "on_each_pair's_order": {"agree": 3, "disagree": 0}}, "r²SCAN against r²SCAN+rVV10": {"on_each_member's_sign": {"agree": 3, "disagree": 0}, "on_each_pair's_order": {"agree": 3, "disagree": 0}, "mean_difference": 0.547, "mean_absolute_difference_as_percent_of_the_mean_size": 11.8, "mean_absolute_difference_in_changes_between_members_as_percent_of_their_mean_size": 26.4}, "PBEsol against r²SCAN+rVV10": {"on_each_member's_sign": {"agree": 3, "disagree": 0}, "on_each_pair's_order": {"agree": 3, "disagree": 0}, "mean_difference": -0.0267, "mean_absolute_difference_as_percent_of_the_mean_size": 0.7, "mean_absolute_difference_in_changes_between_members_as_percent_of_their_mean_size": 5.6}, "LDA against r²SCAN+rVV10": {"on_each_member's_sign": {"agree": 3, "disagree": 0}, "on_each_pair's_order": {"agree": 3, "disagree": 0}, "mean_difference": -0.56, "mean_absolute_difference_as_percent_of_the_mean_size": 12.1, "mean_absolute_difference_in_changes_between_members_as_percent_of_their_mean_size": 29.2}, "HSE06 against r²SCAN+rVV10": {"on_each_member's_sign": {"agree": 3, "disagree": 0}, "on_each_pair's_order": {"agree": 3, "disagree": 0}, "mean_difference": 0.907, "mean_absolute_difference_as_percent_of_the_mean_size": 19.6, "mean_absolute_difference_in_changes_between_members_as_percent_of_their_mean_size": 63.2}}}, {"quantity": "the tetragonal phase's mean static permittivity", "methods_and_checks": ["DFT, for one domain at 0 K, from structures that the learned potential PET-MAD proposed. Each functional has its own relaxations. Against measurements, the static permittivity of stress-free cells in r²SCAN+rVV10 had errors of −31 to +145% (8 values) in HfO2 and its alloys and −11 to +27% (6 values) in ZrO2 and its alloys."], "members": [{"member": "Hf0.5Zr0.5O2", "note": "In r²SCAN+rVV10, r²SCAN, PBEsol and HSE06 the tetragonal cell has distorted with the cell's own period, and only 64 to 75% of the Hf and Zr that could have eight bonds keep them. That can halve its permittivity. The other methods are in a less distorted form.", "r²SCAN+rVV10": 41.2, "r²SCAN": 48.8, "PBEsol": 42.6, "LDA": 43.6, "HSE06": 42.2}, {"member": "HfO2", "note": "In every method the tetragonal cell has distorted with the cell's own period, and only 27 to 53% of the Hf and Zr that could have eight bonds keep them. That can halve its permittivity.", "r²SCAN+rVV10": 26.7, "r²SCAN": 26.5, "PBEsol": 27.8, "LDA": 28.1, "HSE06": 25.4}, {"member": "ZrO2", "r²SCAN+rVV10": 40.9, "r²SCAN": 44.6, "PBEsol": 45.2, "LDA": 38.8, "HSE06": 41.9}], "agreement": {"margin": 0.4, "all methods": {"on_each_member's_sign": {"agree": 3, "disagree": 0}, "on_each_pair's_order": {"agree": 2, "disagree": 1}}, "r²SCAN against r²SCAN+rVV10": {"on_each_member's_sign": {"agree": 3, "disagree": 0}, "on_each_pair's_order": {"agree": 2, "disagree": 0, "too_close_to_tell": 1}, "mean_difference": 3.7, "mean_absolute_difference_as_percent_of_the_mean_size": 10.6, "mean_absolute_difference_in_changes_between_members_as_percent_of_their_mean_size": 53.8}, "PBEsol against r²SCAN+rVV10": {"on_each_member's_sign": {"agree": 3, "disagree": 0}, "on_each_pair's_order": {"agree": 2, "disagree": 0, "too_close_to_tell": 1}, "mean_difference": 2.27, "mean_absolute_difference_as_percent_of_the_mean_size": 6.3, "mean_absolute_difference_in_changes_between_members_as_percent_of_their_mean_size": 22.1}, "LDA against r²SCAN+rVV10": {"on_each_member's_sign": {"agree": 3, "disagree": 0}, "on_each_pair's_order": {"agree": 2, "disagree": 0, "too_close_to_tell": 1}, "mean_difference": 0.567, "mean_absolute_difference_as_percent_of_the_mean_size": 5.4, "mean_absolute_difference_in_changes_between_members_as_percent_of_their_mean_size": 31.0}, "HSE06 against r²SCAN+rVV10": {"on_each_member's_sign": {"agree": 3, "disagree": 0}, "on_each_pair's_order": {"agree": 2, "disagree": 0, "too_close_to_tell": 1}, "mean_difference": 0.233, "mean_absolute_difference_as_percent_of_the_mean_size": 3.0, "mean_absolute_difference_in_changes_between_members_as_percent_of_their_mean_size": 15.9}}}, {"quantity": "the monoclinic phase's mean static permittivity", "methods_and_checks": ["DFT, for one domain at 0 K, from structures that the learned potential PET-MAD proposed. Each functional has its own relaxations. Against measurements, the static permittivity of stress-free cells in r²SCAN+rVV10 had errors of −31 to +145% (8 values) in HfO2 and its alloys and −11 to +27% (6 values) in ZrO2 and its alloys."], "members": [{"member": "Hf0.5Zr0.5O2", "r²SCAN+rVV10": 18.3, "r²SCAN": 18.6, "PBEsol": 19.3, "LDA": 18.4, "HSE06": 17.8}, {"member": "HfO2", "r²SCAN+rVV10": 17.4, "r²SCAN": 17.8, "PBEsol": 18.4, "LDA": 17.7, "HSE06": 17.0}, {"member": "ZrO2", "note": "Its own record lists a doubt. In LDA the monoclinic phase's gap is under 0.6 eV, where a functional's error in the gap can weigh heavily on the responses.", "r²SCAN+rVV10": 19.7, "r²SCAN": 20.1, "PBEsol": 21.0, "LDA": 20.0, "HSE06": 19.1}], "agreement": {"margin": 0.2, "all methods": {"on_each_member's_sign": {"agree": 3, "disagree": 0}, "on_each_pair's_order": {"agree": 3, "disagree": 0}}, "r²SCAN against r²SCAN+rVV10": {"on_each_member's_sign": {"agree": 3, "disagree": 0}, "on_each_pair's_order": {"agree": 3, "disagree": 0}, "mean_difference": 0.367, "mean_absolute_difference_as_percent_of_the_mean_size": 2.0, "mean_absolute_difference_in_changes_between_members_as_percent_of_their_mean_size": 4.3}, "PBEsol against r²SCAN+rVV10": {"on_each_member's_sign": {"agree": 3, "disagree": 0}, "on_each_pair's_order": {"agree": 3, "disagree": 0}, "mean_difference": 1.1, "mean_absolute_difference_as_percent_of_the_mean_size": 6.0, "mean_absolute_difference_in_changes_between_members_as_percent_of_their_mean_size": 13.0}, "LDA against r²SCAN+rVV10": {"on_each_member's_sign": {"agree": 3, "disagree": 0}, "on_each_pair's_order": {"agree": 3, "disagree": 0}, "mean_difference": 0.233, "mean_absolute_difference_as_percent_of_the_mean_size": 1.3, "mean_absolute_difference_in_changes_between_members_as_percent_of_their_mean_size": 8.7}, "HSE06 against r²SCAN+rVV10": {"on_each_member's_sign": {"agree": 3, "disagree": 0}, "on_each_pair's_order": {"agree": 3, "disagree": 0}, "mean_difference": -0.5, "mean_absolute_difference_as_percent_of_the_mean_size": 2.7, "mean_absolute_difference_in_changes_between_members_as_percent_of_their_mean_size": 8.7}}}]}